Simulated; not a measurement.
{"formula": "TiPd8In2", "space_group": "C2/m", "property": "electric field gradients and quadrupole couplings", "method": {"name": "r²SCAN", "program": "our DFT code", "known_error": "In our tests on 74 crystals, 83 quadrupole couplings of various elements lay typically 10% from the measured ones, and within 25% four times in five, though small ones can be far off."}, "notes": ["The gradients are for atoms at rest. Vzz is the tensor's principal value of largest size. A coupling is the size of eQVzz/h, for the isotope's tabulated quadrupole moment Q (Stone, IAEA, INDC(NDS)-0833, 2021). A site's number counts its element's sites in the structure's order.", "Spin–orbit coupling is left out, which can move the gradients at and beside In. In our tests it moved some heavy elements' by next to nothing, and Bi's in Bi₂Se₃ by over half."], "caution": "Some of these results are doubtful; see the notes after them.", "structure": {"cell": {"a": 14.121, "b": 4.066, "c": 6.336, "beta": 107.51}, "sites": [["Ti", "2a", 0, 0, 0], ["Pd", "4i", 0.0928, 0, 0.4435], ["Pd", "4i", 0.1748, 0, 0.9137], ["Pd", "4i", 0.3642, 0, 0.8234], ["Pd", "4i", 0.4613, 0, 0.2716], ["In", "4i", 0.2813, 0, 0.3462]], "relaxed_in": "r²SCAN", "starting_structure": "a calculated one from the Alexandria database"}, "values": {"sites": {"Ti": {"Vzz_1e21_V_per_m2": -0.53, "asymmetry": 0.98, "isotope": "49Ti", "quadrupole_coupling_size_MHz": 3.16, "highest_NQR_line_MHz": 0.607}, "Pd1": {"Vzz_1e21_V_per_m2": 4.23, "asymmetry": 0.52, "isotope": "105Pd", "quadrupole_coupling_size_MHz": 67.5, "highest_NQR_line_MHz": 19.3}, "Pd2": {"Vzz_1e21_V_per_m2": 4.67, "asymmetry": 0.34, "isotope": "105Pd", "quadrupole_coupling_size_MHz": 74.6, "highest_NQR_line_MHz": 21.9}, "Pd3": {"Vzz_1e21_V_per_m2": -7.09, "asymmetry": 0.45, "isotope": "105Pd", "quadrupole_coupling_size_MHz": 113, "highest_NQR_line_MHz": 32.7}, "Pd4": {"Vzz_1e21_V_per_m2": -4.54, "asymmetry": 0.53, "isotope": "105Pd", "quadrupole_coupling_size_MHz": 72.4, "highest_NQR_line_MHz": 20.7}, "In": {"Vzz_1e21_V_per_m2": -4.64, "asymmetry": 0.19, "Vzz_axis": "at 29° to its shortest bond (to Pd)", "isotope": "115In", "quadrupole_coupling_size_MHz": 86.6, "highest_NQR_line_MHz": 14.4}}}, "ground_state": {"method": "r²SCAN", "program": "our DFT code", "energy_above_hull_meV_per_atom": 83, "magnetic_order": "none"}, "notes_on_the_results": {"notes": ["By Löwdin's projections, In's p orbital along the axis of Vzz holds 0.79 electrons, and the two across it 0.70 each on average. These counts move charge from anions to cations, so they compare only between sites with like neighbours, and to about 0.03 electron. In our tests an imbalance of under 0.2 electron followed the gradient poorly.", "The gradient at Pd1, Pd2, Pd3 and Pd4 is what is left of large parts that cancel. In our repeats of gradients over 0.3 × 10²¹ V/m² that passed our other checks, our DFT code's and VASP's sizes differed by over a quarter at 3 of 36 sites of Pd and 12 of 55 of Pt.", "At Ti, Pd1, Pd2, Pd3 and Pd4, a coarser mesh of k-points may change the gradient by up to a quarter, or by 0.04 × 10²¹ V/m² where it is small.", "Where the asymmetry is near 1, Vzz's sign and axis say little."]}, "run_times": {"this_property": ["Our DFT code, r²SCAN single point with electric field gradients, 2 runs (11 atoms): 27 s (560 k-points) and 58 s (1,250 k-points) on 16 vCPUs (Intel Xeon).", "Our DFT code, r²SCAN single point (11 atoms, 560 k-points): 39 s on 16 vCPUs (Intel Xeon).", "Together these used 33 vCPU-minutes."]}}